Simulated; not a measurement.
{"formula": "Cs2CuAuCl6", "space_group": "I4/mmm", "property": "band gap", "method": {"name": "HSE06, without phonons or spin–orbit coupling, but for the values that name the coupling", "program": "dft", "known_error": "In our one test on a compound with trivalent Cu, Ag or Au, the mixed-valent AgO, HSE06's gap was a few tenths of an eV narrower than the measured one, though it often overstates other metals' gaps between d levels."}, "notes": ["If this gap lies between the filled and the empty d levels of Au and Cu, HSE06 may overstate it, since in pyrite it sets such levels over 1 eV farther apart than GW does (Zhang and Jiang, 2021, Front. Chem. 9, 747972).", "HSE06's band edges were sought on its k-mesh, at points where the ground state's bands lie at or near their edges, and where its own levels pointed to a narrower gap. So a place that symmetry doesn't fix is usually taken from those bands, and is only rough.", "The change that spin–orbit coupling makes to the gap is from HSE06 made self-consistent with it.", "Coordinates of k are in the reciprocal axes of the conventional cell."], "values": {"band_gap_eV": 0.83, "gap_type": "indirect", "valence_top_at": "near k = (0.4, 0, 0)", "conduction_bottom_at": "near k = (0.5, 0, 0)", "least_direct_gap_eV": 0.88, "least_direct_gap_at": "near k = (0.46, 0, 0)", "band_gap_with_spin_orbit_eV": 0.88, "least_direct_gap_with_spin_orbit_eV": 0.93}, "structure": {"cell": {"a": 7.111, "c": 10.666}, "sites": [["Cs", "4d", 0, 0.5, 0.25], ["Cu", "2a", 0, 0, 0], ["Au", "2b", 0, 0, 0.5], ["Cl", "4e", 0, 0, 0.2037], ["Cl", "8h", 0.2654, 0.2654, 0]], "relaxed_in": "r²SCAN+rVV10", "starting_structure": "a calculated one from the Open Quantum Materials Database"}, "ground_state": {"method": "r²SCAN+rVV10", "program": "dft", "energy_above_hull_meV_per_atom": 0, "band_gap_eV": 0.38, "band_gap_with_spin_orbit_eV": 0.38, "magnetic_order": "none"}, "notes_on_the_results": {"notes": ["At their nearest, the two edges' k-points lie 0.09 Å⁻¹ apart.", "The coupling changes the ground state's gap by at most a third, and on average narrows its direct gaps by under a third of the least one, so the bands are taken not to be inverted by it.", "In hindsight, the test on AgO probably shows no error of HSE06's."]}, "run_times": {"this_property": ["HSE06 single point with band energies, 2 runs (10 atoms): 11 s (3×3×3 k-mesh, bands at 4 k-points) and 16 s (75 k-points, bands at 3 k-points) on 16 vCPUs (AMD EPYC).", "HSE06 single point, 2 runs (10 atoms): 16 s (3×3×3 k-mesh) and 24 s (75 k-points) on 16 vCPUs (Intel Xeon).", "HSE06+SOC single point with band energies (10 atoms, 75 k-points, bands at 3 k-points): 3.3 min on 32 vCPUs (Intel Xeon).", "Together these used 2.1 vCPU-hours."]}}